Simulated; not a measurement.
{"formula": "SrAl2H2", "space_group": "P-3m1", "property": "surface energy and work function", "of": {"face": "(1 0 -1 1)", "terminations": ["H, with H at 0.39 Å beneath it as cut", "Al, with Sr at 0.63 Å beneath it as cut"]}, "method": {"name": "r²SCAN on a slab", "program": "dft", "known_error": "In our r²SCAN tests, work functions were 0.2 eV too low on average and up to 0.7 (37 faces of 16 crystals), and five elements' mean surface energies within 21% of measurement; compounds' are untested."}, "notes": ["The surface stress is rough: in our test on one face of a metal, it went from 0.8 to 1.9 N/m with the mesh and the thickness.", "The cut breaks 14.3 Sr–Al (3.41 Å), 10.8 Sr–H (2.66 Å), 3.6 Al–Al (2.64 Å) and 3.6 Al–H (1.70 Å) bonds per nm², for the two new faces together.", "The slab's two sides differ, so its energy and stress are their means, and any pair of numbers is in the order of the terminations.", "The slab is bare and stoichiometric. A learned potential (PET-OMat) chose its cut and starting positions, from which r²SCAN relaxed it, with its middle held. A reconstruction may have been missed, and no other thickness was tried."], "caution": "Some of these results are doubtful; see the notes after them.", "structure": {"cell": {"a": 4.52, "c": 4.77}, "sites": [["Sr", "1a", 0, 0, 0], ["Al", "2d", "1/3", "2/3", 0.4592], ["H", "2d", "1/3", "2/3", 0.1031]], "relaxed_in": "r²SCAN", "starting_structure": "a measured one, of the deuterated compound, from the Crystallography Open Database", "slab": {"atoms": 25, "thickness_A": 15.1, "surface_cell": {"a": 4.52, "b": 6.57, "gamma": 69.9}}}, "values": {"mean_surface_energy_J_per_m2": 0.85, "work_function_eV": [3.76, 3.45], "mean_tensile_surface_stress_averaged_over_directions_N_per_m": 0.7, "outer_atoms_move_out_from_slab_middle_A": [{"H": -0.1}, {"Al": -0.15}]}, "ground_state": {"method": "r²SCAN", "program": "dft", "energy_above_hull_meV_per_atom": 29, "magnetic_order": "none"}, "notes_on_the_results": {"notes": ["Relaxing forms new Al–H bonds of 1.69 Å in place of severed ones.", "It moves H atoms by up to 1.7 Å, so the values are of a face that has rearranged, and may no longer end as it was cut.", "Another cut of this face gives 0.92 J/m²."]}, "run_times": {"this_property": ["The learned potential PET-OMat, first guess at the structure, which DFT may not use (5 atoms): 9 s on 4 vCPUs (AMD EPYC).", "The learned potential PET-OMat, screening and relaxations of candidate slabs, 3 runs (at most 112 atoms): from 36 s (1 face) to 3.0 min (14 faces) on 16 vCPUs (AMD EPYC), summing to 4.5 min.", "r²SCAN relaxation in a fixed cell, 4 runs (cell with vacuum): from 18 s (30 atoms, 40 k-points, 5 steps) to 26 s (25 atoms, 64 k-points, 6 steps) on 16 vCPUs (AMD EPYC), summing to 82 s.", "r²SCAN single point, 5 runs: from 13 s (10 atoms, 1,176 k-points) to 27 s (25 atoms, 144 k-points, cell with vacuum) on 16 vCPUs (AMD EPYC), summing to 1.8 min.", "r²SCAN single point, 2 runs (5 atoms, 3,168 k-points): 48 s each on 4 vCPUs (Intel Xeon).", "Together these used 2.2 vCPU-hours.", "These runs were for 4 cuts of its faces together."]}}